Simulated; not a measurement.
{"formula": "Zr4RuPd", "space_group": "Cmmm", "property": "Bader charges", "method": {"name": "r²SCAN, with Bader's analysis of an all-electron density by linearised augmented plane waves (LAPW), on the structure that was relaxed by PAW", "program": "The DFT code, after a first analysis in the DFT code", "known_error": "LAPW is used since a first analysis by PAW showed a very flat density between the atoms. There a small change of the density can create, remove or multiply the electrons outside the atoms, and the DFT code warns that even a small error or strain can change an atom's charge by over 1 e. We give no figure for LAPW's own error, and these values are for one functional, one volume and one k-mesh, and for its default basis. A larger basis can still change or remove a faint maximum."}, "notes": ["A Bader charge is not an oxidation state: in a salt it's usually smaller, and in an alloy it also counts how the atoms share the space.", "Our own script averages the atoms' charges, and gives any maximum of the density on a bond between two like atoms of a non-metal or metalloid to those atoms.", "Electrons between the atoms, as in an electride, count as an atom's unless the density has a maximum there."], "values": {"mean_charges_e": {"Zr": 0.89, "Ru": -1.76, "Pd": -1.45}, "mean_basin_volumes_Å3": {"Zr": 17.2, "Ru": 24.3, "Pd": 22.2}, "electrons_outside_the_atoms_per_formula_unit": 0.35}, "structure": {"cell": {"a": 4.683, "b": 10.728, "c": 4.665}, "sites": [["Zr", "4i", 0, 0.3445, 0], ["Zr", "4j", 0, 0.1527, 0.5], ["Ru", "2a", 0, 0, 0], ["Pd", "2c", 0.5, 0, 0.5]], "relaxed_in": "r²SCAN", "starting_structure": "a calculated one from the Open Quantum Materials Database"}, "ground_state": {"method": "r²SCAN", "program": "dft", "energy_above_hull_meV_per_atom": 38, "magnetic_order": "none"}, "notes_on_the_results": {"notes": ["The density has maxima away from the nuclei, whose 0.35 electrons per formula unit belong to no atom.", "Those maxima are faint: on the way to a nearby nucleus the density falls by at most 0.28%. The charges of a formula unit's atoms add up to the electrons outside the atoms, and so depend on them too.", "No other run in this record confirms LAPW's figures."]}, "run_times": {"this_property": ["r²SCAN single point with Bader charges (6 atoms, 864 k-points): 35 s on 4 vCPUs (Intel Xeon).", "r²SCAN all-electron LAPW single point with Bader charges (6 atoms, 864 k-points): 3.2 min on 4 vCPUs (Intel Xeon).", "Together these used 15 vCPU-minutes."]}}